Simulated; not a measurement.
{"material": "Pnnm Pd₂B(010) on P6₃/mmc Ti₂AlN(0001)", "family": "joints between two conductors", "design": {"substrate": "Ti2AlN", "film": "Pd2B", "fit": 1}, "method": "One abrupt interface between two stoichiometric slabs in vacuum, at 0 K, with the film strained to the substrate. Indices are on the axes of each space group's standard setting. Each crystal was relaxed beforehand in r²SCAN+rVV10 in VASP. The learned potential PET-MAD ranked its faces and endings, and with D3 chose the arrangement, and but for magnetic metals and some other magnets set the film's thinning and inner displacements and each slab's far face, which DFT holds as they are. r²SCAN+rVV10 in our DFT code (PAW, 480 eV, dipole correction) relaxed up to 6 Å on each side of the interface, and the same atoms of each slab alone, for up to three pairs of endings. The values are those of the pair with the highest work of separation less the cost of its two cuts, which is the potential's less what the bare slabs gain in DFT.", "check_against_measurements": {"summary": "The works were compared with published values for 30 pairs. The 6 pairs of solid elements, whose values rest on estimated surface energies, were 0.27 J/m² off (root mean square), but the 24 of a metal on a carbide, nitride or boride, mostly measured as liquid drops and then raised by 28% (the median by which the solid metals' calculated surface energies exceed their liquids' measured surface tensions), were 1.3 J/m² too high on average, and their differences hardly beat predicting none (1.15 against 1.26 J/m²). The work functions of 41 faces, nearly all of elements, were 0.31 eV off, and 0.11 eV too low on average. Works between other compounds, and the distance, are unchecked. About a fifth of the library was added after this comparison: most of its magnets, ordered alloys and semimetals, every crystal of over 24 atoms, and those with Pr, Nd or a noble gas.", "properties": {"work of separation": {"bar": "missed, with an error in a change of 1.18 J/m², against a bar of 0.45 and 1.44 for predicting no change", "least_change_taken_as_resolved": "1.45 J/m²"}, "contact potential": {"bar": "missed, with an error in a change of 0.41 eV, against a bar of 0.30 and 0.82 for predicting no change", "least_change_taken_as_resolved": "0.45 eV"}}}, "warnings": ["Nothing tests how far the two crystals would react in time, or whether this interface could be grown. Other faces, endings or oxygen contents can give very different values."], "caution": "Some of these results are doubtful; see the notes after them.", "substrate": {"formula": "Ti2AlN", "space_group": "P6_3/mmc", "lattice_lengths_A": [2.975, 2.975, 13.605], "face": "(0001)", "cells_in_the_ending": 1, "outer_planes_before_relaxing": "Ti, N at 1.2 Å, Ti at 2.3 Å", "on_the_relaxed_bare_face": "each element's outermost atom lies at a depth of 0.0 Å for Ti, 1.1 Å for N and 4.5 Å for Al", "bare_work_function_eV": 4.87}, "film": {"formula": "Pd2B", "space_group": "Pnnm", "lattice_lengths_A": [4.702, 5.133, 3.137], "face": "(010)", "cells_in_the_ending": 1, "outer_planes_before_relaxing": "Pd, B at 0.8 Å, Pd at 1.6 Å, Pd at 2.6 Å", "on_the_relaxed_bare_face": "each element's outermost atom lies at a depth of 0.0 Å for Pd and 0.5 Å for B", "note": "The lattice lengths are the unstrained crystal's, and the bare levels the strained film's.", "bare_work_function_eV": 4.66}, "fit": "5 cells of Pd₂B(010) on 10 of Ti₂AlN(0001), with [102] along [5-4-10], in 76.7 Å² and 155 atoms; the film is strained by +4.0% and +0.0% in the plane and −3.0% along its normal", "values": {"work_of_separation_J_per_m2": 4.19, "shortest_distance_across_A": 2.36, "contact_potential_eV": -0.21}, "standard_errors": {}, "definitions": {"work_of_separation_J_per_m2": "The energy to part the interface into two relaxed slabs, with the film still strained.", "shortest_distance_across_A": "The shortest distance between an atom of the substrate and one of the film.", "contact_potential_eV": "The film's work function less the substrate's, on the bare faces that join."}, "search": ["the learned potential PET-MAD, with D3's dispersion, relaxed 32 placings of 2 pairs of endings, and has a work of separation of 4.74 J/m² for this one", "Ti₂AlN ends, before relaxing and in one cell of its face, in Ti, N at 1.2 Å, Ti at 2.3 Å", "Pd₂B ends, before relaxing and in one cell of its face, in Pd, B at 0.8 Å, Pd at 1.6 Å, Pd at 2.6 Å"], "other_endings": [], "bonding": "shortest distance across 2.36 Å (B–Ti, the film's atom first); contacts within 1.17 times their covalent radii and 0.7 Å of both atoms' shortest: B–Ti 17.0 per nm² at 2.36–2.66 Å, Pd–Ti 22.2 per nm² at 2.39–3.18 Å", "structure": {"cell_A": [[-1.488, 7.73, 0.0], [-8.925, -5.153, 0.0], [0.0, 0.0, 38.4]], "symbols": "Al Ti N Ti Al Ti N Ti Al Ti N Ti Al Ti N Ti Al Ti N Ti Al Ti N Ti Al Ti N Ti Al Ti N Ti Al Ti N Ti Al Ti N Ti Al Ti N Ti Al Ti N Ti Al Ti N Ti Al Ti N Ti Al Ti N Ti Al Ti N Ti Al Ti N Ti Al Ti N Ti Al Ti N Ti Al Ti N Ti Pd B Pd Pd B Pd Pd B Pd Pd B Pd Pd B Pd Pd B Pd Pd B Pd Pd B Pd Pd B Pd Pd B Pd Pd B Pd Pd B Pd Pd B Pd Pd B Pd Pd B Pd Pd B Pd Pd B Pd Pd B Pd Pd B Pd Pd B Pd Pd B Pd Pd B Pd Pd B Pd Pd B Pd Pd B Pd", "substrate_atoms": 80, "positions_from_the_learned_potential_A": [[-7.44, -0.86, 7.17], [-5.95, -1.72, 9.39], [-7.44, -2.58, 10.57], [-7.44, -0.86, 11.73], [-5.95, -1.72, 13.93], [-7.44, -0.85, 16.15], [-7.42, -2.59, 17.27], [-5.91, -1.68, 18.42], [-8.92, 1.71, 7.17], [-7.44, 0.86, 9.39], [-8.93, 0.0, 10.57], [-8.93, 1.72, 11.73], [-7.44, 0.86, 13.93], [-8.9, 1.7, 16.12], [-8.89, -0.04, 17.29], [-7.49, 0.84, 18.58], [-4.46, -0.86, 7.17], [-4.46, 6.01, 9.39], [-4.46, -2.58, 10.57], [-4.46, -0.86, 11.73], [-2.98, -1.72, 13.93], [-4.45, -0.85, 16.14], [-4.45, -2.54, 17.22], [-3.03, -1.72, 18.58], [-5.95, 1.71, 7.17], [-4.46, 0.86, 9.39], [-5.95, 0.0, 10.57], [-5.95, 1.72, 11.73], [-4.46, 0.86, 13.93], [-5.95, 1.72, 16.15], [-5.97, 0.02, 17.3], [-4.5, 0.86, 18.42], [-7.44, 4.29, 7.17], [-5.95, 3.43, 9.39], [-7.44, 2.58, 10.57], [-5.95, -3.44, 11.73], [-5.95, 3.44, 13.93], [-5.96, -3.43, 16.12], [-7.45, 2.57, 17.3], [-6.0, 3.52, 18.35], [-2.97, 1.71, 7.17], [-1.49, 0.86, 9.39], [-2.98, 0.0, 10.57], [-2.98, 1.72, 11.73], [-1.49, 0.86, 13.93], [-2.97, 1.73, 16.17], [-2.99, -0.01, 17.3], [-1.48, 0.86, 18.42], [-4.46, 4.29, 7.17], [-2.98, 3.43, 9.39], [-4.46, 2.58, 10.57], [-4.46, 4.29, 11.73], [-2.98, 3.44, 13.93], [-4.43, 4.3, 16.17], [-4.46, 2.59, 17.32], [-2.99, 3.43, 18.6], [-8.92, -3.44, 7.17], [-8.93, 3.43, 9.39], [-0.0, 0.0, 10.57], [-8.93, -3.44, 11.73], [-7.44, -4.29, 13.93], [-8.93, -3.44, 16.13], [-1.5, 7.71, 17.25], [-8.98, 3.35, 18.42], [-1.49, 4.29, 7.17], [-8.93, -1.72, 9.39], [-1.49, 2.58, 10.57], [-1.49, 4.29, 11.73], [-8.93, -1.72, 13.93], [-1.49, 4.26, 16.18], [-1.49, 2.58, 17.36], [-8.84, -1.84, 18.5], [-2.97, 6.87, 7.17], [-1.49, 6.01, 9.39], [-2.98, 5.15, 10.57], [-1.49, -0.86, 11.73], [-1.49, 6.01, 13.93], [-3.0, 6.85, 16.15], [-3.0, 5.14, 17.35], [-1.45, 5.98, 18.35], [-4.83, -0.89, 31.23], [-3.53, 2.86, 30.66], [-3.14, 0.91, 29.96], [-5.97, 0.16, 28.87], [-3.96, 0.05, 28.19], [-4.36, 1.96, 27.42], [-4.8, -0.87, 26.44], [-3.51, 2.88, 25.69], [-3.15, 0.91, 25.07], [-5.91, 0.14, 23.88], [-4.01, -0.06, 22.92], [-4.19, 2.0, 22.79], [-5.03, -0.93, 21.16], [-3.35, 2.84, 21.02], [-3.12, 0.82, 20.52], [-8.1, -4.49, 31.23], [-6.8, -0.75, 30.66], [-6.42, -2.69, 29.96], [-9.24, -3.45, 28.87], [-7.23, -3.56, 28.19], [-7.64, -1.64, 27.42], [-8.08, -4.47, 26.44], [-6.79, -0.73, 25.69], [-6.38, -2.64, 24.95], [-9.12, -3.35, 24.05], [-7.1, -3.46, 23.14], [-7.67, -1.52, 22.49], [-9.58, 3.05, 21.79], [-7.2, -0.81, 20.32], [-6.74, -2.93, 20.43], [-3.94, 4.78, 31.23], [-1.15, 0.8, 30.66], [-2.25, 6.58, 29.96], [-3.59, -1.9, 28.87], [-3.07, 5.72, 28.19], [-1.98, -0.1, 27.42], [-3.91, 4.8, 26.44], [-1.13, 0.82, 25.69], [-2.27, 6.59, 25.08], [-3.61, -1.89, 23.9], [-3.13, 5.71, 23.19], [-1.93, -0.03, 22.8], [-3.94, 4.83, 21.26], [-8.94, -3.64, 20.14], [-2.44, 6.93, 20.4], [-7.21, 1.17, 31.23], [-5.91, 4.92, 30.66], [-5.52, 2.98, 29.96], [-8.35, 2.22, 28.87], [-6.34, 2.11, 28.19], [-6.75, 4.02, 27.42], [-7.18, 1.19, 26.44], [-5.89, 4.94, 25.69], [-5.52, 3.02, 24.98], [-8.19, 2.31, 24.05], [-6.29, 2.07, 23.1], [-6.61, 4.04, 22.46], [-7.37, 1.11, 21.48], [-5.97, 4.89, 20.36], [-5.39, 2.57, 20.48], [-1.56, 2.72, 31.23], [-9.18, 1.31, 30.66], [-8.8, -0.63, 29.96], [-2.69, 3.77, 28.87], [-9.61, -1.5, 28.19], [-1.09, 5.57, 27.42], [-1.53, 2.74, 26.44], [-9.17, 1.33, 25.69], [-8.76, -0.6, 25.0], [-2.65, 3.82, 23.98], [-9.62, -1.47, 23.2], [-1.12, 5.7, 22.77], [-1.31, 2.56, 21.48], [-9.03, 1.73, 20.17], [-9.39, -0.34, 20.43]], "relaxed_positions_A": [[-7.44, -0.86, 7.17], [-5.95, -1.72, 9.39], [-7.44, -2.58, 10.57], [-7.44, -0.86, 11.73], [-5.95, -1.72, 13.93], [-7.44, -0.85, 16.16], [-7.42, -2.58, 17.29], [-5.91, -1.67, 18.45], [-8.92, 1.71, 7.17], [-7.44, 0.86, 9.39], [-8.93, 0.0, 10.57], [-8.93, 1.72, 11.73], [-7.44, 0.86, 13.93], [-8.91, 1.71, 16.14], [-8.9, -0.03, 17.31], [-7.5, 0.83, 18.57], [-4.46, -0.86, 7.17], [-4.46, 6.01, 9.39], [-4.46, -2.58, 10.57], [-4.46, -0.86, 11.73], [-2.98, -1.72, 13.93], [-4.46, -0.84, 16.15], [-4.45, -2.54, 17.24], [-3.04, -1.7, 18.57], [-5.95, 1.71, 7.17], [-4.46, 0.86, 9.39], [-5.95, 0.0, 10.57], [-5.95, 1.72, 11.73], [-4.46, 0.86, 13.93], [-5.95, 1.73, 16.17], [-5.97, 0.02, 17.32], [-4.5, 0.87, 18.46], [-7.44, 4.29, 7.17], [-5.95, 3.43, 9.39], [-7.44, 2.58, 10.57], [-5.95, -3.44, 11.73], [-5.95, 3.44, 13.93], [-5.96, -3.43, 16.14], [-7.45, 2.57, 17.33], [-6.0, 3.52, 18.38], [-2.97, 1.71, 7.17], [-1.49, 0.86, 9.39], [-2.98, 0.0, 10.57], [-2.98, 1.72, 11.73], [-1.49, 0.86, 13.93], [-2.97, 1.73, 16.19], [-2.99, -0.01, 17.33], [-1.48, 0.86, 18.48], [-4.46, 4.29, 7.17], [-2.98, 3.43, 9.39], [-4.46, 2.58, 10.57], [-4.46, 4.29, 11.73], [-2.98, 3.44, 13.93], [-4.43, 4.3, 16.18], [-4.46, 2.6, 17.35], [-2.97, 3.42, 18.64], [-8.92, -3.44, 7.17], [-8.93, 3.43, 9.39], [-0.0, 0.0, 10.57], [-8.93, -3.44, 11.73], [-7.44, -4.29, 13.93], [-8.93, -3.43, 16.15], [-1.5, 7.71, 17.28], [-8.97, 3.36, 18.46], [-1.49, 4.29, 7.17], [-8.93, -1.72, 9.39], [-1.49, 2.58, 10.57], [-1.49, 4.29, 11.73], [-8.93, -1.72, 13.93], [-1.5, 4.26, 16.2], [-1.48, 2.58, 17.39], [-8.84, -1.82, 18.52], [-2.97, 6.87, 7.17], [-1.49, 6.01, 9.39], [-2.98, 5.15, 10.57], [-1.49, -0.86, 11.73], [-1.49, 6.01, 13.93], [-3.0, 6.85, 16.18], [-3.0, 5.14, 17.4], [-1.46, 5.99, 18.4], [-4.82, -0.89, 31.31], [-3.52, 2.86, 30.74], [-3.13, 0.91, 30.04], [-5.95, 0.16, 28.95], [-3.95, 0.05, 28.27], [-4.35, 1.96, 27.5], [-4.79, -0.87, 26.52], [-3.5, 2.88, 25.77], [-3.14, 0.91, 25.13], [-5.94, 0.14, 23.96], [-4.01, -0.08, 23.12], [-4.21, 1.96, 22.83], [-4.99, -0.92, 21.22], [-3.33, 2.84, 21.06], [-3.11, 0.84, 20.53], [-8.09, -4.49, 31.31], [-6.79, -0.75, 30.74], [-6.4, -2.69, 30.04], [-9.23, -3.45, 28.95], [-7.22, -3.56, 28.27], [-7.62, -1.64, 27.5], [-8.06, -4.47, 26.52], [-6.77, -0.73, 25.77], [-6.35, -2.63, 25.01], [-9.13, -3.36, 24.1], [-7.12, -3.48, 23.24], [-7.66, -1.53, 22.55], [-9.61, 3.06, 21.81], [-7.15, -0.79, 20.31], [-6.7, -2.92, 20.47], [-3.93, 4.78, 31.31], [-1.14, 0.8, 30.74], [-2.24, 6.58, 30.04], [-3.57, -1.9, 28.95], [-3.06, 5.72, 28.27], [-1.97, -0.1, 27.5], [-3.9, 4.8, 26.52], [-1.12, 0.82, 25.77], [-2.25, 6.6, 25.13], [-3.59, -1.94, 23.97], [-3.1, 5.7, 23.25], [-1.94, -0.03, 22.85], [-3.95, 4.84, 21.31], [-8.92, -3.56, 20.17], [-2.45, 6.88, 20.45], [-7.2, 1.17, 31.31], [-5.9, 4.92, 30.74], [-5.51, 2.97, 30.04], [-8.33, 2.22, 28.95], [-6.33, 2.11, 28.27], [-6.73, 4.02, 27.5], [-7.17, 1.19, 26.52], [-5.88, 4.94, 25.77], [-5.5, 3.02, 25.04], [-8.21, 2.31, 24.1], [-6.3, 2.08, 23.2], [-6.63, 4.04, 22.53], [-7.32, 1.13, 21.49], [-5.97, 4.92, 20.34], [-5.36, 2.64, 20.51], [-1.55, 2.72, 31.31], [-9.17, 1.31, 30.74], [-8.78, -0.63, 30.04], [-2.68, 3.77, 28.95], [-9.6, -1.5, 28.27], [-1.08, 5.57, 27.5], [-1.52, 2.74, 26.52], [-9.15, 1.33, 25.77], [-8.74, -0.59, 25.05], [-2.65, 3.78, 24.0], [-9.59, -1.46, 23.29], [-1.09, 5.71, 22.85], [-1.31, 2.58, 21.55], [-9.0, 1.72, 20.22], [-9.35, -0.34, 20.49]], "largest_force_eV_per_A": 0.02}, "notes_on_the_results": {"warnings": ["The joined cell has rearranged, moving an atom of B in Pd₂B by 1.5 Å, and another search could end elsewhere.", "The crystals have begun to react or mix, and the values include that. These atoms have lost at least half of their shortest bonds to their own crystal, and are bonded to the other: 1 Pd of Pd₂B (from B to Ti)."]}, "run_times": ["structure search with the learned potential PET-MAD and D3 (155 atoms): 284 s on 16 vCPUs (AMD EPYC).", "r²SCAN+rVV10 relaxation of a slab in our DFT code, 3 runs (75 to 155 atoms): 102 to 572 s each on 16 vCPUs (Intel Xeon).", "r²SCAN+rVV10 single point of a slab in our DFT code, 3 runs (75 to 155 atoms): 81 to 371 s each on 16 vCPUs (Intel Xeon)."]}